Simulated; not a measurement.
{"formula": "LaSe2", "space_group": "P2_1/c", "property": "lattice thermal conductivity", "of": {"temperature_K": 300}, "method": {"name": "the phonons' Boltzmann equation with three-phonon, four-phonon and isotope scattering, and wave-like tunnelling between branches, on forces from r²SCAN+rVV10", "program": "The DFT code, phono3py 4.13 and FourPhonon 1.3, with our own scripts for the force constants", "known_error": "In our test of r²SCAN near 300 K on 44 crystals that are bonded in three dimensions, it lay typically 13% above single crystals' measured values and 50% above polycrystals', and one in ten was off by a factor of 2."}, "notes": ["The conductivity is a mean over directions, for the perfect lattice as it is at 0 K, whether or not that survives to this temperature.", "The force constants were fitted to the forces in 118 randomly displaced supercells, with Born charges found by perturbation theory with r²SCAN.", "The strongest bonds set the cubic forces' share, which says little of a loosely held atom.", "The carriers' medians are weighted by the heat that each mode carries, and that of the free path needn't be the product of the other two. These medians follow whichever modes still carry the heat, so more scattering can raise them.", "Branches are counted from the lowest at each wavevector.", "The phonons' mesh has 735 wavevectors, and a listed mode's share of the heat is that of all its equivalent wavevectors together. The modes nearest Γ also stand for the longer waves that the mesh misses, so their shares, and those of the lowest frequencies, depend on the mesh.", "Tunnelling between branches is in the conductivity, and is left out of the shares of the heat and of the medians.", "An element's sites are numbered in the order in which the structure lists them.", "Wavevectors q are in the reciprocal axes of the conventional cell."], "caution": "The crystal's structure or ground state is in some doubt; see the notes after the results.", "values": {"conductivity_W_per_m_K": 2.6, "conductivity_by_axis_W_per_m_K": {"a": 2.6, "b": 2.7, "c": 2.4}, "principal_conductivities_W_per_m_K": [2.3, 2.7, 2.7], "isotopically_pure_conductivity_W_per_m_K": 2.6, "conductivity_in_100_nm_grains_W_per_m_K": 1.9, "conductivity_by_axis_within_one_100_nm_grain_W_per_m_K": {"a": 1.9, "b": 2.1, "c": 1.8}, "frequency_below_which_heat_is_carried_in_100_nm_grains_cm-1": {"50%": 61, "90%": 130}, "percent_of_heat_by_the_lowest_three_branches_in_100_nm_grains": 50, "lattice_thermal_diffusivity_mm2_per_s": 1.7, "isochoric_heat_capacity_MJ_per_m3_K": 1.54, "heat_carriers": {"median_free_path_nm": 18, "median_speed_km_per_s": 2.0, "median_lifetime_ps": 8.5, "percent_of_heat_capacity_that_carries_half_the_heat": 1.8}, "frequency_below_which_heat_is_carried_cm-1": {"50%": 49, "90%": 123}, "percent_of_heat_by_frequency_cm-1": {"0 to 20": 11, "20 to 40": 28, "40 to 60": 21, "60 to 80": 14, "80 to 100": 10, "100 to 120": 6, "120 to 140": 6, "over 140": 5}, "percent_of_heat_by_branch": {"1": 22, "2": 16, "3": 22, "4": 5, "5": 3, "6": 3, "7 to 36": 29}, "modes_that_carry_the_most_heat": [{"branch": 3, "at": "q = (0, 1/15, 0)", "equivalent_wavevectors": 2, "frequency_cm-1": 22, "speed_km_per_s": 4.1, "lifetime_ps": 57, "percent_of_heat": 2.5}, {"branch": 3, "at": "q = (1/7, 0, 0)", "equivalent_wavevectors": 2, "frequency_cm-1": 25, "speed_km_per_s": 4.5, "lifetime_ps": 43, "percent_of_heat": 2.5}, {"branch": 3, "at": "q = (1/7, 1/15, 0)", "equivalent_wavevectors": 4, "frequency_cm-1": 33, "speed_km_per_s": 4.2, "lifetime_ps": 26, "percent_of_heat": 2.1}, {"branch": 3, "at": "q = (0, 0, 1/7)", "equivalent_wavevectors": 2, "frequency_cm-1": 23, "speed_km_per_s": 4.1, "lifetime_ps": 39, "percent_of_heat": 1.9}, {"branch": 1, "at": "q = (0, 1/15, 1/7)", "equivalent_wavevectors": 4, "frequency_cm-1": 16, "speed_km_per_s": 2.1, "lifetime_ps": 77, "percent_of_heat": 1.7}, {"branch": 1, "at": "q = (1/7, 0, 0)", "equivalent_wavevectors": 2, "frequency_cm-1": 12, "speed_km_per_s": 2.2, "lifetime_ps": 92, "percent_of_heat": 1.3}, {"branch": 3, "at": "q = (1/7, 0, 1/7)", "equivalent_wavevectors": 2, "frequency_cm-1": 34, "speed_km_per_s": 4.2, "lifetime_ps": 29, "percent_of_heat": 1.2}, {"branch": 1, "at": "q = (0, 0, 1/7)", "equivalent_wavevectors": 2, "frequency_cm-1": 13, "speed_km_per_s": 2.3, "lifetime_ps": 79, "percent_of_heat": 1.2}], "heat_capacity_weighted_anharmonic_linewidth_percent_of_frequency": 1.3, "cubic_forces_at_classical_thermal_displacements_percent_of_harmonic": 16, "four_phonon_percent_of_heat_carrying_phonons_scattering": 7, "tunnelling_percent_of_conductivity": 6}, "structure": {"cell": {"a": 8.585, "b": 4.262, "c": 8.516, "beta": 90.16}, "sites": [["La", "4e", 0.2236, 0.2211, 0.3727], ["Se", "4e", 0.1344, 0.7418, 0.1253], ["Se", "4e", 0.4978, 0.6762, 0.384]], "relaxed_in": "r²SCAN+rVV10", "starting_structure": "a calculated one from the Materials Project"}, "ground_state": {"method": "r²SCAN+rVV10", "program": "dft", "energy_above_hull_meV_per_atom": 0, "magnetic_order": "none"}, "notes_on_the_results": {"notes": ["The direction of the lowest principal value lies 23° from c.", "The conductivity would be 7% higher without four-phonon scattering, and unchanged in the relaxation-time approximation.", "Our own correction for the longest sound waves, which phono3py's mesh samples poorly, gives 10% of the conductivity.", "The grains' walls are taken to scatter every phonon. The conductivity in grains includes 0.17 W/(m K) of tunnelling, which was calculated again with the walls' scattering added to the modes' widths. The values by axis within one grain include tunnelling.", "Tunnelling isn't calculated again for the mean values without four-phonon scattering and with one isotope of each element, but is held at 0.16 W/(m K).", "By the fitted force constants, the lowest optical mode at Γ is 51 cm⁻¹, moving the atoms mostly along b, with 73% of its kinetic energy on Se (73% on Se2) and 27% on La; and the lowest mode of the waves that double the cell, at q = (1/2, 0, 0), is 41 cm⁻¹, moving the atoms mostly along c, with 55% of its kinetic energy on Se (44% on Se2 and 11% on Se1) and 45% on La. A mode can be low because its atoms are heavy, so these shares needn't show which atom is held most loosely.", "A separate calculation of its harmonic spectrum, by frozen waves, found no imaginary mode at its own wavevectors.", "The remaining notes are on the crystal's structure and ground state.", "In r²SCAN+rVV10, a gap as narrow as this crystal's is often half the real one, or less."]}, "run_times": {"this_property": ["Drawing of randomly displaced supercells: 2 s on 4 vCPUs (AMD EPYC).", "r²SCAN+rVV10 single point, 122 runs: from 13 s (48 atoms, 4 k-points) to 75 s (60 atoms, 18 k-points) on 16 vCPUs (AMD EPYC), summing to 49 min.", "r²SCAN DFPT permittivity and Born charges with their ground state (12 atoms, 72 k-points, 270-point k-mesh for the density and further k-points of its own for the field's response): 2.6 min on 16 vCPUs (AMD EPYC).", "phono3py and FourPhonon, phonon Boltzmann transport with three-phonon scattering and randomly sampled four-phonon processes, after a fit of force constants to given forces (12 atoms, 735 three-phonon q-points): 4.8 min on 16 vCPUs (AMD EPYC).", "Together these used 15 vCPU-hours."]}}